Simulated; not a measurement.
{"formula": "Zr3RhPt2In2Al", "space_group": "Amm2", "property": "optical response and colour of a metal", "method": {"name": "r²SCAN", "program": "dft", "known_error": "In our tests on 21 metals, its reflectance near 633 nm missed the measured one by 4 percentage points in the median, but by 19 to 28 in copper, TiN and AuAl₂, and in an earlier test by 38 in VN."}, "notes": ["The spectrum is that of independent particles, without local fields or spin–orbit coupling. The free electrons' damping isn't calculated, but taken as 0.1 eV. The transitions between bands are smeared by 0.1 eV, and their lifetimes, which would smooth peaks and dips, are left out.", "A reflectance is a flat surface's at normal incidence, and the colour is that of its mirror reflection in daylight. They and ε are means over polarisations. The film is free-standing and has that mean ε, and the sunlight is AM1.5G. The sphere is far smaller than the wavelength, and a value for a range is a mean over photon energy.", "The lowest plasmon is taken as the first energy at which ε₁ rises through zero with an ε₂ under 2, or under 5 if that zero is sharp. The strongest peak of energy loss can lie far higher. Over 8 eV ε₁ often grazes zero, so the plasmon can be many eV wide, and another zero could have counted. Its energy hasn't been tested against measurement."], "caution": "Some of these results are doubtful; see the notes after them.", "values": {"unscreened_plasma_energy_of_free_electrons_eV": 2.98, "least_unscreened_plasma_energy_over_polarisations_eV": 1.02, "polarisation_of_plasmon_and_onset": "along a", "lowest_plasmon_eV": 14.59, "interband_onset_eV": null, "reflectance_percent": {"450 nm": 49, "550 nm": 54, "633 nm": 53, "650 nm": 53}, "permittivity_at_633_nm": {"ε1": 11, "ε2": 25}, "interband_ε2": {"0.5 eV": 21, "0.75 eV": 32, "1 eV": 21, "1.25 eV": 19, "1.5 eV": 22, "2 eV": 26, "3 eV": 18, "5 eV": 10}, "colour_CIELAB": {"L*": 78, "a*": -1, "b*": 3, "C*": 4}, "sunlight_absorbed_by_an_opaque_piece_percent": 47, "daylight_through_a_10_nm_film_percent": 18, "width_of_hyperbolic_range_eV": 0.41, "absorption_of_a_small_sphere_in_water_um2_per_um3": {"400 to 700 nm": 11, "700 to 1350 nm": 4.3}, "mean_interband_ε2_from_800_to_2500_nm": 23}, "structure": {"cell": {"a": 3.564, "b": 12.901, "c": 7.345}, "sites": [["Zr", "2a", 0, 0, 0], ["Zr", "4d", 0, 0.194, 0.3875], ["Rh", "2a", 0, 0, 0.5661], ["Pt", "4e", 0.5, 0.1615, 0.1036], ["In", "4e", 0.5, 0.1311, 0.7254], ["Al", "2b", 0.5, 0, 0.3308]], "relaxed_in": "r²SCAN", "starting_structure": "a calculated one from the Open Quantum Materials Database"}, "ground_state": {"method": "r²SCAN", "program": "dft", "energy_above_hull_meV_per_atom": 2, "magnetic_order": "none"}, "notes_on_the_results": {"notes": ["The free electrons' plasma energy is 2.98 eV (4.9 along a, 1.0 along b and 1.2 along c). The plasmon is given for light polarised along a, where the crystal conducts best. That polarisation's ε₁ first rises through zero at 1.08 eV, but with an ε₂ of 16 that is too damped to count as a plasmon. The lowest zero that is sharp, or has little loss, is the plasmon at 14.59 eV.", "Up to 8 eV, the mean ε₂ of the transitions between bands has local peaks of 31 at 0.8 eV and 26 at 2.0 eV. For light polarised along a, the ε₂ of the transitions between bands is already over 1 at 0.3 eV, the lowest energy that is looked at, so no onset is given. A clear window, in which it stays under 1 just above the plasmon, is looked for only where the plasmon lies under 5 eV.", "At 633 nm, depending on the polarisation, it reflects 50% along a, 55% along b and 54% along c, a contrast of 5 points.", "The absorption of a small sphere of it in water has no strong, clear peak between 0.5 and 5 eV, but rises to 51 μm² per μm³ by 5 eV. The sphere's plasmon needs ε₁ near −3.5 and a small ε₂.", "From 0.3 eV, the lowest energy that is looked at, to 0.71 eV the crystal is hyperbolic: ε₁ is negative for one polarisation and positive for another, and in both larger in size than ε₂. The loss matters least at 0.31 eV, where ε is −194 + 105i along a, 38 + 21i along b and 35 + 17i along c. Its upper end is set by the positive ε₁, and just beyond it ε is 36 + 36i along b.", "Its free electrons move almost only along one direction. Such a metal often opens a gap by a Peierls distortion, which needs a larger cell or less symmetry than the relaxation allows."]}, "run_times": {"this_property": ["r²SCAN single point with independent-particle optics (9 atoms, 336 k-points, 84-point k-mesh for the optics, 141 bands, k·p interpolation between the k-points): 1.8 min on 4 vCPUs (AMD EPYC)."]}}